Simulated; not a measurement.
{"formula": "MgCuAl2", "space_group": "Cmcm", "property": "surface energy and work function", "of": {"face": "(0 1 0)", "termination": "Mg, with 2 Al at 0.74 Å beneath it as cut"}, "method": {"name": "r²SCAN on a slab", "program": "dft", "known_error": "In our r²SCAN tests, work functions were 0.2 eV too low on average and up to 0.7 (37 faces of 16 crystals), and five elements' mean surface energies within 21% of measurement; compounds' are untested."}, "notes": ["The surface stress is rough: in our test on one face of a metal, it went from 0.8 to 1.9 N/m with the mesh and the thickness.", "The cut breaks 28.4 Mg–Al (3.10 Å), 7.1 Al–Al (2.79 Å) and 7.1 Mg–Cu (2.63 Å) bonds per nm², for the two new faces together.", "The slab is bare and stoichiometric. A learned potential (PET-OMat) chose its cut and starting positions, from which r²SCAN relaxed it. A reconstruction may have been missed, and no other thickness was tried."], "values": {"surface_energy_J_per_m2": 1.15, "work_function_eV": 3.6, "tensile_surface_stress_averaged_over_directions_N_per_m": 0.0, "outer_atoms_move_out_from_slab_middle_A": {"Mg": -0.12}}, "structure": {"cell": {"a": 3.989, "b": 9.224, "c": 7.052}, "sites": [["Mg", "4c", 0, 0.0653, 0.25], ["Cu", "4c", 0, 0.7807, 0.25], ["Al", "8f", 0, 0.3548, 0.0554]], "relaxed_in": "r²SCAN", "starting_structure": "a measured one from the Crystallography Open Database", "slab": {"atoms": 24, "thickness_A": 13.8, "surface_cell": {"a": 3.99, "b": 7.05, "gamma": 90.0}}}, "ground_state": {"method": "r²SCAN", "program": "dft", "energy_above_hull_meV_per_atom": 0, "magnetic_order": "none"}, "run_times": {"this_property": ["The learned potential PET-OMat, first guess at the structure, which DFT may not use (8 atoms): 10 s on 4 vCPUs (AMD EPYC).", "The learned potential PET-OMat, screening and relaxations of candidate slabs, 4 runs (at most 112 atoms): from 29 s (1 face) to 3.5 min (14 faces) on 16 vCPUs, summing to 5.4 min.", "r²SCAN relaxation in a fixed cell, 4 runs (cell with vacuum): from 23 s (24 atoms, 60 k-points, 4 steps) to 69 s (32 atoms, 40 k-points, 5 steps) on 16 vCPUs (AMD EPYC), summing to 2.7 min.", "r²SCAN single point, 7 runs: from 11 s (8 atoms, 1,960 k-points) to 82 s (32 atoms, 88 k-points, cell with vacuum) on 16 vCPUs (AMD EPYC), summing to 4.1 min.", "r²SCAN single point (8 atoms, 1,680 k-points): 33 s on 4 vCPUs (Intel Xeon 6975P-C).", "Together these used 3.3 vCPU-hours.", "These runs were for 4 cuts of its faces together."]}}